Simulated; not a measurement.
{"formula": "WCo3", "space_group": "Pmmn", "property": "Raman spectrum", "method": {"name": "harmonic modes at Γ, from force constants by displacements in r²SCAN", "program": "The DFT code, with our own scripts for the modes and their symmetries", "known_error": "In our tests on 8 metals, half of 23 measured Raman lines were met within 2.1%, but three were 13 to 15% off."}, "notes": ["The lines' areas aren't calculated.", "Scattering by magnons is left out.", "The k-points can move a metal's low modes far: in our tests a denser mesh raised one by half in one metal, and made a large imaginary one real in another.", "The values leave out spin–orbit coupling.", "The remaining notes are on the crystal's structure and ground state.", "r²SCAN puts the magnetic metals Cr, Fe and Co too low in energy beside many of their compounds, so one that has been made can seem unstable, most of all where that element is among its competing phases.", "r²SCAN can give a metal moments that are too large, or that the real one lacks, and can choose the wrong order."], "caution": "Some of these results are doubtful; see the notes after them.", "structure": {"origin_choice": 2, "cell": {"a": 4.128, "b": 5.124, "c": 4.39}, "sites": [["W", "2a", 0.25, 0.25, 0.1619], ["Co", "2b", 0.25, 0.75, 0.1828], ["Co", "4e", 0.25, -0.0024, 0.6645]], "relaxed_in": "r²SCAN", "starting_structure": "a calculated one from the Alexandria database"}, "values": {"lines_allowed_by_symmetry": 12, "strongest_line_cm-1": null, "strongest_line_percent_of_area": null, "strongest_line_efficiency_1e-9_per_cm_per_sr": null, "total_efficiency_1e-9_per_cm_per_sr": null, "lines": [{"frequency_cm-1": 113, "symmetry": "B3g", "kinetic_energy_and_motion": "W 88%"}, {"frequency_cm-1": 120, "symmetry": "Ag", "kinetic_energy_and_motion": "W 92%"}, {"frequency_cm-1": 125, "symmetry": "B2g", "kinetic_energy_and_motion": "W 94%"}, {"frequency_cm-1": 179, "symmetry": "B3g", "kinetic_energy_and_motion": "Co 99%"}, {"frequency_cm-1": 198, "symmetry": "B2g", "kinetic_energy_and_motion": "Co 100%"}, {"frequency_cm-1": 202, "symmetry": "Ag", "kinetic_energy_and_motion": "Co 97%"}, {"frequency_cm-1": 224, "symmetry": "B3g", "kinetic_energy_and_motion": "Co 95%"}, {"frequency_cm-1": 251, "symmetry": "B3g", "kinetic_energy_and_motion": "Co 93%"}, {"frequency_cm-1": 267, "symmetry": "B1g", "kinetic_energy_and_motion": "Co 100%"}, {"frequency_cm-1": 267, "symmetry": "Ag", "kinetic_energy_and_motion": "Co 99%"}, {"frequency_cm-1": 274, "symmetry": "B2g", "kinetic_energy_and_motion": "Co 94%"}, {"frequency_cm-1": 281, "symmetry": "Ag", "kinetic_energy_and_motion": "Co 95%"}], "optical_modes_by_where_symmetry_allows_them": {"Raman": "4Ag + B1g + 3B2g + 4B3g", "infrared": "3B1u + 3B2u + 2B3u", "neither Raman nor infrared": "Au"}}, "ground_state": {"method": "r²SCAN", "program": "dft", "energy_above_hull_meV_per_atom": 105, "magnetic_order": "antiferromagnetic"}, "notes_on_the_results": {"notes": ["In r²SCAN the crystal has no gap, so any laser would be in resonance.", "A separate calculation of its harmonic spectrum, by frozen waves, found no imaginary mode at its own wavevectors.", "The remaining notes are on the crystal's structure and ground state.", "Another structure of this formula, a measured one (COD 1524836) in space group P6_3/mmc, lies 17 meV per atom below the crystal."]}, "run_times": {"this_property": ["r²SCAN finite-difference Γ-point phonons with their ground state (16 atoms, 448 k-points, spin-polarised): 70 min on 16 vCPUs (Intel Xeon)."]}}